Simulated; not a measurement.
{"formula": "NaMg(SO4)F·2H2O", "space_group": "P2_1/m", "property": "electric field gradients and quadrupole couplings", "method": {"name": "r²SCAN", "program": "dft", "known_error": "In our tests on 74 crystals, 83 quadrupole couplings of various elements lay typically 10% from the measured ones, and within 25% four times in five, though small ones can be far off."}, "notes": ["The gradients are for atoms at rest. Vzz is the tensor's principal value of largest size. A coupling is the size of eQVzz/h, for the isotope's tabulated quadrupole moment Q (Stone, IAEA, INDC(NDS)-0833, 2021). A site's number counts its element's sites in the structure's order.", "Our tests had no ²H. Where water or a CH₃, NH₃ or NH₄ group turns, a measured coupling is an average, and can be far smaller.", "The remaining notes are on the crystal's structure and ground state.", "The gap in r²SCAN is typically 20 to 30% too narrow, by our tests."], "caution": "Some of these results are doubtful; see the notes after them.", "values": {"sites": {"Na": {"Vzz_1e21_V_per_m2": -0.9, "asymmetry": 0.35, "Vzz_axis": "towards a neighbouring F", "isotope": "23Na", "quadrupole_coupling_size_MHz": 2.26, "highest_NQR_line_MHz": 1.15}, "Mg": {"Vzz_1e21_V_per_m2": -0.98, "asymmetry": 0.7, "isotope": "25Mg", "quadrupole_coupling_size_MHz": 4.72, "highest_NQR_line_MHz": 1.31}, "H1": {"Vzz_1e21_V_per_m2": 3.64, "asymmetry": 0.13, "isotope": "2H", "quadrupole_coupling_size_MHz": 0.251, "highest_NQR_line_MHz": 0.197}, "H2": {"Vzz_1e21_V_per_m2": 3.43, "asymmetry": 0.13, "isotope": "2H", "quadrupole_coupling_size_MHz": 0.237, "highest_NQR_line_MHz": 0.185}, "S": {"Vzz_1e21_V_per_m2": -1.94, "asymmetry": 0.43, "isotope": "33S", "quadrupole_coupling_size_MHz": 3.26, "highest_NQR_line_MHz": 1.68}, "O1": {"Vzz_1e21_V_per_m2": 13.1, "asymmetry": 0.04, "isotope": "17O", "quadrupole_coupling_size_MHz": 8.1, "highest_NQR_line_MHz": 2.43}, "O2": {"Vzz_1e21_V_per_m2": 13.5, "asymmetry": 0.05, "isotope": "17O", "quadrupole_coupling_size_MHz": 8.37, "highest_NQR_line_MHz": 2.51}, "O3": {"Vzz_1e21_V_per_m2": 13.8, "asymmetry": 0.13, "isotope": "17O", "quadrupole_coupling_size_MHz": 8.55, "highest_NQR_line_MHz": 2.55}, "O4": {"Vzz_1e21_V_per_m2": -13.5, "asymmetry": 0.81, "isotope": "17O", "quadrupole_coupling_size_MHz": 8.36, "highest_NQR_line_MHz": 2.28}, "F": {"Vzz_1e21_V_per_m2": 3.28, "asymmetry": 0.58}}}, "structure": {"cell": {"a": 5.687, "b": 7.201, "c": 7.171, "beta": 113.2}, "sites": [["Na", "2e", 0.37, 0.25, 0.8051], ["Mg", "2a", 0, 0, 0], ["H", "4f", 0.3006, 0.5942, 0.3748], ["H", "4f", 0.4277, 0.0708, 0.3071], ["S", "2e", 0.8518, 0.25, 0.3072], ["O", "2e", 0.1123, 0.25, 0.4599], ["O", "2e", 0.6636, 0.25, 0.4077], ["O", "4f", 0.2019, 0.5825, 0.8245], ["O", "4f", 0.33, 0.5441, 0.2595], ["F", "2e", 0.118, 0.25, 0.9823]], "relaxed_in": "r²SCAN", "starting_structure": "a measured one from the Crystallography Open Database"}, "ground_state": {"method": "r²SCAN", "program": "dft", "energy_above_hull_meV_per_atom": 0, "magnetic_order": "none"}, "notes_on_the_results": {"notes": ["Where the asymmetry is near 1, Vzz's sign and axis say little."]}, "run_times": {"this_property": ["r²SCAN single point with electric field gradients (28 atoms, 168 k-points): 6 s on 16 vCPUs (AMD EPYC)."]}}